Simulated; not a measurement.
{"property": "hyperfine couplings of a paramagnetic defect, as ESR and ENDOR would see them", "host": "4H-SiC", "formula": "SiC", "defect": "N on a site of C next to S on a site of C", "symbol": "N_C–S_C", "charge": 0, "spin_S": "1/2", "lies_on": "the hexagonal site of C and the quasi-cubic site of C", "method": "Every coupling is calculated by DFT, and not measured, in the plane-wave PAW program VASP 6.6.1 (a patched build), with the tensors as in Szász, Hornos, Marsman and Gali (Phys. Rev. B 88, 075202). Each is under its method's name: the screened hybrid HSE06; DD-PBE0, an unscreened hybrid with a share of 1/ε∞ = 0.151 of exact exchange (with ε∞ from r²SCAN in our DFT code); the meta-GGA r²SCAN; or the GGA PBEsol. With less exact exchange a trapped carrier tends to spread further. The cell has 160 sites, on r²SCAN's lattice from our DFT code, with the Γ point alone, a cutoff of 400 eV and the PAW files C, N, S_GW and Si_GW. The starting structure and the spin came from an earlier search over sites, shapes and spins, in r²SCAN and HSE06 in our DFT code. HSE06 relaxed it at that spin, aiming at forces under 0.05 eV/Å. Each method was then made self-consistent at that one structure and spin, from HSE06's orbitals. To show the one k-point's error, which is probably smaller in the hybrids, PBEsol was also run on a 2×2×2 Monkhorst–Pack mesh. The contact term includes VASP's perturbative term for the core's polarisation at C and N, which VASP finds with a GGA's potential in every method. It leaves out the frozen core's polarisation at S and Si. The calculation is scalar-relativistic, with no spin–orbit coupling, and so has no g shift and no orbital term. It has no vibrations either. Nuclear spins, moments and abundances are from EasySpin's table, after Stone (IAEA INDC(NDS)-0658 and 0650).", "lab_check": "For nuclei other than transition-metal guests' own, the method passed its check against 73 measured couplings of 45 centres: HSE06's median error in a coupling's size was 7%, with 65 within 30%. DD-PBE0's was 7%, r²SCAN's 10% and PBEsol's 19%. HSE06's median error in 16 measured quadrupole couplings' sizes was 8%, and 58 of 71 centres had the point group of their source's model. Signs weren't checked, and many of the measured values were read from abstracts or from others' tables. Another 8 measured centres have no finished calculation.", "known_error": "In tests in HSE06 on a few centres, the largest coupling of the atom with the most spin changed by up to 7% in a cell twice as large (5 centres, in SiC, AlN, Si₃N₄ and HfO₂), by up to 3% with a higher cutoff and finer grids (9 centres), and by under 1% when relaxed further (10). In the first two of those tests, weaker couplings changed by up to 11% and 6%. All of those were at the Γ point. For five more centres in smaller cells of InGaZnO₄, In₂O₃ and ZnO, three of them at a mean-value point, the higher cutoff and finer grids changed none by over 4%. In narrower gaps the spin reaches further, and the errors are larger: for Se⁺ in Si, in PBEsol, 512 sites on a mesh changed the nearest Si's coupling by about 20%, and a weaker one by over a factor of two. Each PAW file was tested on a few small radicals or free ions, against all-electron X2C in PySCF in the same functional, with the coupling's operator by our own code. Each isotope below has VASP's error in a for the worst test with s-like spin, and for the worst with pure p or d spin, whose a comes from polarisation alone, where there was such a test. Those errors are percentages of the all-electron HSE06 value, and a positive one lies on the side away from zero. With p or d spin, much of r²SCAN's and PBEsol's difference from HSE06 in a is this error in the core's treatment, so b and the atoms' spins compare the functionals more fairly. The field gradients weren't tested in that way. Quadrupole couplings of B, Zn, Ga, Ge and In may be somewhat off. Searching 61 defects again, with three times the random moves, found a lower state at 7 of their 183 stable charges (4%).", "definitions": "Couplings are for H = S·A·I, with the state's whole spin S, and include the sign of the isotope's magnetic moment. The isotropic part a is the contact term. The axial part b is half of the dipolar principal value of largest size, so an axial tensor has a + 2b along its axis and a − b across it. At g = 2, 28.0 MHz splits a line by 1 mT. Vzz is the electric field gradient's principal value of largest size, and η is |Vxx − Vyy|/|Vzz|. In the methods other than HSE06, b and Vzz are from the principal values whose axes lie nearest to HSE06's. An atom's spin is the net spin, in electrons, of all the space that is nearer to it than to any other atom, so a vacancy's is shared among its neighbours. The parts by angular momentum are those within its PAW sphere, which misses much of a diffuse orbital and can take in some of a neighbour's. Places are in Å from the defect's middle. They and the axes are in the Cartesian frame of the primitive cell below. A small v is a vacancy.", "notes": ["In HSE06 14% of the net spin lies on the half of the cell's atoms that are furthest from the defect and from its main spins, so its couplings probably depend on the cell's size."], "structure_in_HSE06": {"in_words": "One N lies on a 4-fold site of C, with 4 Si at 1.82 to 2.03 Å. One S lies on a 4-fold site of C, with 4 Si at 2.15 to 2.46 Å. Those two atoms are 3.03 Å apart. Of the host's other atoms, these have drawn together: Si–Si from 3.08 to 2.41 Å.", "atoms_as_element_x_y_z_spin": ["N 0.66 -0.38 1.31 0.00", "S -0.66 0.38 -1.31 0.02", "Si 0.76 1.34 1.86 0.00", "Si -0.79 -1.33 1.86 0.00", "Si 1.32 -0.76 -0.41 0.00", "Si 2.39 -1.38 1.66 0.00", "Si -0.75 2.42 -0.62 0.00", "Si -2.47 -0.56 -0.62 0.00", "Si -0.75 0.43 -3.63 0.23"]}, "spin_on_all_atoms_by_element": {"HSE06": {"C": 0.29, "N": 0.0, "S": 0.02, "Si": 0.68}, "DD-PBE0": {"C": 0.3, "N": 0.0, "S": 0.02, "Si": 0.68}, "r²SCAN": {"C": 0.3, "N": 0.0, "S": 0.02, "Si": 0.68}, "PBEsol": {"C": 0.32, "N": 0.0, "S": 0.02, "Si": 0.66}, "PBEsol on the mesh": {"C": 0.32, "N": 0.0, "S": 0.02, "Si": 0.66}}, "isotopes": {"³³S": {"I": "3/2", "γ/2π_MHz/T": 3.272, "Q_barn": -0.0678, "natural_abundance_percent": 0.76, "tests_on_radicals": {"with s-like spin": {"all_electron_a_in_HSE06_MHz": 230, "VASP's_error_percent": {"HSE06": 1, "r²SCAN": -3, "PBEsol": 3}}, "with pure p spin": {"all_electron_a_in_HSE06_MHz": 34.3, "VASP's_error_percent": {"HSE06": -1, "r²SCAN": -18, "PBEsol": 18}}, "VASP's_error_in_b_in_HSE06_percent": 0}}, "¹⁴N": {"I": "1", "γ/2π_MHz/T": 3.078, "Q_barn": 0.02044, "natural_abundance_percent": 99.632, "tests_on_radicals": {"with s-like spin": {"all_electron_a_in_HSE06_MHz": 127, "VASP's_error_percent": {"HSE06": 2, "r²SCAN": 13, "PBEsol": 5}}, "with pure p spin": {"all_electron_a_in_HSE06_MHz": 26.2, "VASP's_error_percent": {"HSE06": 6, "r²SCAN": 67, "PBEsol": 22}}, "VASP's_error_in_b_in_HSE06_percent": 3}}, "²⁹Si": {"I": "1/2", "γ/2π_MHz/T": -8.465, "natural_abundance_percent": 4.6832, "tests_on_radicals": {"with s-like spin": {"all_electron_a_in_HSE06_MHz": -416, "VASP's_error_percent": {"HSE06": 1, "r²SCAN": -5, "PBEsol": 2}}, "with pure p spin": {"all_electron_a_in_HSE06_MHz": -145, "VASP's_error_percent": {"HSE06": 3, "r²SCAN": -15, "PBEsol": 8}}, "VASP's_error_in_b_in_HSE06_percent": -1}}, "¹³C": {"I": "1/2", "γ/2π_MHz/T": 10.708, "natural_abundance_percent": 1.07, "tests_on_radicals": {"with s-like spin": {"all_electron_a_in_HSE06_MHz": 288, "VASP's_error_percent": {"HSE06": 1, "r²SCAN": 9, "PBEsol": 5}}, "with pure p spin": {"all_electron_a_in_HSE06_MHz": 83.2, "VASP's_error_percent": {"HSE06": 5, "r²SCAN": 40, "PBEsol": 19}}, "VASP's_error_in_b_in_HSE06_percent": 3}}}, "about_the_shells": "No symmetry was imposed on the runs. The approximate point group has those of the crystal's operations that keep the nearby atoms within 0.07 Å (0.2 Å in a flexible network, if its bonds match), and the main spins and their couplings within 15%, in HSE06 or on a mesh if one was run. Spins and tensors are averaged over it, since the supercell and its k-point often have less symmetry than the defect. Where they split like nuclei by more than that, the group found is too low. A shell is the nuclei of one element that lie about as far from the defect's middle and whose principal values match within about 5% of the largest, by symmetry or by chance. Its values are their mean, and its place, neighbours and axis are those of one of them. Only the defect's own atoms, those with the most spin and the most strongly coupled are given, and none that lies nearly as close to the defect's image in the next cell. The values are for one frozen structure, whose spin can be gathered on fewer atoms than ESR finds. A real centre that hops or tunnels between like distortions shows their average, and one on another of the host's sites may differ.", "approximate_point_group": "Cs", "shells": [{"nucleus": "³³S", "count": 1, "role": "the defect's own", "place_Å": "-0.66 0.38 -1.31", "from_the_nearest_atom_with_the_most_spin_Å": 2.33, "neighbours": "4 Si at 2.15 to 2.46 Å", "spin_on_each_atom": {"HSE06": 0.021, "DD-PBE0": 0.02, "r²SCAN": 0.02, "PBEsol": 0.017, "PBEsol on the mesh": 0.019}, "spin_in_its_sphere_in_HSE06": {"s": 0.006, "p": 0.01, "d": 0.001}, "isotropic_a_MHz": {"HSE06": 35.1, "DD-PBE0": 33.7, "r²SCAN": 33.1, "PBEsol": 30.5, "PBEsol on the mesh": 34.5}, "axial_b_MHz": {"HSE06": 1.73, "DD-PBE0": 1.63, "r²SCAN": 1.63, "PBEsol": 1.34, "PBEsol on the mesh": 1.44}, "principal_values_in_HSE06_MHz": [38.5, 33.5, 33.2], "axis_of_b_in_HSE06": "-0.01 0.01 1.00", "quadrupole_coupling_eQVzz/h_MHz": {"HSE06": 7.92, "DD-PBE0": 7.72, "r²SCAN": 7.4, "PBEsol": 7.06, "PBEsol on the mesh": 6.78}, "η_in_HSE06": 0.64}, {"nucleus": "¹⁴N", "count": 1, "role": "the defect's own", "place_Å": "0.66 -0.38 1.31", "from_the_nearest_atom_with_the_most_spin_Å": 5.2, "neighbours": "4 Si at 1.82 to 2.03 Å", "spin_on_each_atom": {"HSE06": 0.003, "DD-PBE0": 0.003, "r²SCAN": 0.003, "PBEsol": 0.004, "PBEsol on the mesh": 0.003}, "spin_in_its_sphere_in_HSE06": {"p": 0.002}, "isotropic_a_MHz": {"HSE06": 0.49, "DD-PBE0": 0.49, "r²SCAN": 0.55, "PBEsol": 0.52, "PBEsol on the mesh": 0.98}, "core's_part_of_a_in_HSE06_MHz": -0.17, "axial_b_MHz": {"HSE06": 0.18, "DD-PBE0": 0.2, "r²SCAN": 0.19, "PBEsol": 0.24, "PBEsol on the mesh": 0.09}, "principal_values_in_HSE06_MHz": [0.86, 0.31, 0.3], "axis_of_b_in_HSE06": "0.23 -0.13 0.96", "quadrupole_coupling_eQVzz/h_MHz": {"HSE06": -0.87, "DD-PBE0": -0.88, "r²SCAN": -0.9, "PBEsol": -0.84, "PBEsol on the mesh": -0.79}, "η_in_HSE06": 0.45}, {"nucleus": "²⁹Si", "count": 1, "role": "the one with the most spin in HSE06", "place_Å": "-0.75 0.43 -3.63", "neighbours": "3 C at 1.84 Å and 1 S at 2.33 Å", "spin_on_each_atom": {"HSE06": 0.232, "DD-PBE0": 0.219, "r²SCAN": 0.234, "PBEsol": 0.179, "PBEsol on the mesh": 0.181}, "spin_in_its_sphere_in_HSE06": {"s": 0.008, "p": 0.077, "d": 0.019}, "isotropic_a_MHz": {"HSE06": -61.9, "DD-PBE0": -59.0, "r²SCAN": -70.8, "PBEsol": -59.3, "PBEsol on the mesh": -45.3}, "axial_b_MHz": {"HSE06": -27.4, "DD-PBE0": -25.9, "r²SCAN": -27.4, "PBEsol": -21.1, "PBEsol on the mesh": -22.0}, "principal_values_in_HSE06_MHz": [-117, -34.5, -34.4], "axis_of_b_in_HSE06": "-0.02 0.01 1.00"}, {"nucleus": "¹³C", "count": 1, "caution": "Some of these results are doubtful; see the notes after them.", "place_Å": "0.83 -0.48 -3.86", "from_the_nearest_atom_with_the_most_spin_Å": 1.84, "neighbours": "4 Si at 1.84 to 1.89 Å", "spin_on_each_atom": {"HSE06": 0.031, "DD-PBE0": 0.03, "r²SCAN": 0.031, "PBEsol": 0.029, "PBEsol on the mesh": 0.027}, "spin_in_its_sphere_in_HSE06": {"s": 0.006, "p": 0.003}, "isotropic_a_MHz": {"HSE06": 46.5, "DD-PBE0": 47.3, "r²SCAN": 49.1, "PBEsol": 48.7, "PBEsol on the mesh": 28.3}, "core's_part_of_a_in_HSE06_MHz": 0.61, "axial_b_MHz": {"HSE06": 1.18, "DD-PBE0": 1.13, "r²SCAN": 1.27, "PBEsol": 1.0, "PBEsol on the mesh": 1.22}, "principal_values_in_HSE06_MHz": [48.9, 45.6, 45.1], "axis_of_b_in_HSE06": "0.76 -0.44 0.48", "notes_on_the_results": {"caution": ["Between the one k-point and the mesh, PBEsol differs by over a third in this shell's largest hyperfine coupling, so every method is rough there."]}}, {"nucleus": "¹³C", "count": 1, "place_Å": "-3.83 2.21 -3.83", "from_the_nearest_atom_with_the_most_spin_Å": 3.56, "neighbours": "4 Si at 1.89 to 1.90 Å", "spin_on_each_atom": {"HSE06": 0.005, "DD-PBE0": 0.006, "r²SCAN": 0.006, "PBEsol": 0.007, "PBEsol on the mesh": 0.007}, "spin_in_its_sphere_in_HSE06": {"s": 0.004}, "isotropic_a_MHz": {"HSE06": 30.0, "DD-PBE0": 31.6, "r²SCAN": 29.1, "PBEsol": 35.4, "PBEsol on the mesh": 33.9}, "core's_part_of_a_in_HSE06_MHz": 0.91, "axial_b_MHz": {"HSE06": 0.13, "DD-PBE0": 0.12, "r²SCAN": 0.13, "PBEsol": 0.08, "PBEsol on the mesh": 0.27}, "principal_values_in_HSE06_MHz": [30.3, 29.9, 29.9], "axis_of_b_in_HSE06": "0.83 -0.48 -0.27"}, {"nucleus": "²⁹Si", "count": 1, "caution": "Some of these results are doubtful; see the notes after them.", "place_Å": "0.77 -0.45 -5.75", "from_the_nearest_atom_with_the_most_spin_Å": 2.75, "neighbours": "4 C at 1.88 to 1.90 Å", "spin_on_each_atom": {"HSE06": 0.06, "DD-PBE0": 0.058, "r²SCAN": 0.059, "PBEsol": 0.05, "PBEsol on the mesh": 0.048}, "spin_in_its_sphere_in_HSE06": {"s": 0.003, "p": 0.004, "d": 0.012}, "isotropic_a_MHz": {"HSE06": -25.8, "DD-PBE0": -26.6, "r²SCAN": -24.2, "PBEsol": -30.2, "PBEsol on the mesh": -11.2}, "axial_b_MHz": {"HSE06": -1.83, "DD-PBE0": -1.85, "r²SCAN": -1.62, "PBEsol": -1.79, "PBEsol on the mesh": -1.81}, "principal_values_in_HSE06_MHz": [-29.4, -24.0, -23.9], "axis_of_b_in_HSE06": "0.81 -0.47 -0.36", "notes_on_the_results": {"caution": ["Between the one k-point and the mesh, PBEsol differs by over a third in this shell's largest hyperfine coupling, so every method is rough there."]}}, {"nucleus": "¹³C", "count": 2, "place_Å": "-0.75 -3.12 -3.84", "from_the_nearest_atom_with_the_most_spin_Å": 3.56, "neighbours": "4 Si at 1.88 to 1.89 Å", "spin_on_each_atom": {"HSE06": 0.005, "DD-PBE0": 0.006, "r²SCAN": 0.006, "PBEsol": 0.007, "PBEsol on the mesh": 0.006}, "spin_in_its_sphere_in_HSE06": {"s": 0.004}, "isotropic_a_MHz": {"HSE06": 27.2, "DD-PBE0": 28.6, "r²SCAN": 26.4, "PBEsol": 32.6, "PBEsol on the mesh": 31.2}, "core's_part_of_a_in_HSE06_MHz": 0.74, "axial_b_MHz": {"HSE06": 0.27, "DD-PBE0": 0.26, "r²SCAN": 0.25, "PBEsol": 0.23, "PBEsol on the mesh": 0.23}, "principal_values_in_HSE06_MHz": [27.7, 27.0, 26.8], "axis_of_b_in_HSE06": "0.07 0.99 -0.07"}, {"nucleus": "²⁹Si", "count": 2, "place_Å": "-2.27 -0.45 -5.75", "from_the_nearest_atom_with_the_most_spin_Å": 2.75, "neighbours": "4 C at 1.88 to 1.90 Å", "spin_on_each_atom": {"HSE06": 0.061, "DD-PBE0": 0.059, "r²SCAN": 0.06, "PBEsol": 0.05, "PBEsol on the mesh": 0.05}, "spin_in_its_sphere_in_HSE06": {"s": 0.002, "p": 0.004, "d": 0.013}, "isotropic_a_MHz": {"HSE06": -10.4, "DD-PBE0": -10.0, "r²SCAN": -9.52, "PBEsol": -10.3, "PBEsol on the mesh": -12.2}, "axial_b_MHz": {"HSE06": -1.96, "DD-PBE0": -1.95, "r²SCAN": -1.8, "PBEsol": -1.82, "PBEsol on the mesh": -1.81}, "principal_values_in_HSE06_MHz": [-14.3, -8.58, -8.25], "axis_of_b_in_HSE06": "0.82 0.53 0.21"}], "agreement_between_methods": {"about": "Each is against HSE06. The overlap is 1 − Σ|s − s′|/Σ(|s| + |s′|) over all atoms, and is 1 where their spins are the same. The counts and the mean are over the shells above that have a principal value of 5 MHz or more in HSE06, and the mean is of the changes' sizes, in the principal value whose axis lies nearest to that of HSE06's largest.", "DD-PBE0": {"overlap_of_the_atoms'_spins": 0.97, "shells_with_the_same_sign_of_a": "7 of 7", "same_strongest_shell": true, "mean_change_in_the_largest_principal_value_percent": 4}, "r²SCAN": {"overlap_of_the_atoms'_spins": 0.99, "shells_with_the_same_sign_of_a": "7 of 7", "same_strongest_shell": true, "mean_change_in_the_largest_principal_value_percent": 6}, "PBEsol": {"overlap_of_the_atoms'_spins": 0.89, "shells_with_the_same_sign_of_a": "7 of 7", "same_strongest_shell": true, "mean_change_in_the_largest_principal_value_percent": 12}}, "host_crystal": {"space_group": "P6_3mc", "primitive_cell_Å": ["3.0779 0.0000 0.0000", "-1.5390 2.6655 0.0000", "0.0000 0.0000 10.0772"], "supercell_matrix": [[0, 4, 0], [2, -1, -1], [-5, -2, 0]], "nearest_image_Å": 12.3}, "run_times": ["a rough start in PBEsol or PBEsol+U, an HSE06 relaxation, and the couplings in HSE06 and then in the three other methods, and in PBEsol on a mesh, in VASP (160 atoms): 4,331 s on 16 vCPUs (Intel Xeon)."]}